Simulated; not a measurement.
{"material": "amorphous SiO₂/largely crystalline HfO₂ with an oxide layer of 75% Ga and 25% Al", "family": "dipole layers between amorphous silica and largely crystalline hafnia", "design": {"dopant": "Al", "codopant": "Ga", "share": 75}, "added_cations_1e14_per_cm2": {"Al": 1.81, "Ga": 5.44}, "method": "Learned potentials made this structure. NEP89 quenched the two films, and PET-MAD relaxed them, and then, with every mass set to 25 u, melted the middle of the stack at 5000 K, held it at 3200 K for 4.5 ps, cooled it to 1400 K in 9 ps and then to 100 K, and relaxed it. r²SCAN at 500 eV (PAW, Γ point, dipole correction) then relaxed it for up to 12 steps, towards 0.12 eV/Å. Atoms tagged 0 stayed where the potentials put them, and those tagged 2 moved as one body. The undoped stacks' and crystalline oxides' values were calculated beforehand in the DFT code, with the same PAW files. A threshold shift is the vacuum step of a blank, which is the same stack with a layer of HfO₂, less this stack's.", "check_against_measurements": "This method missed its check: for six elements, differences between mean shifts were 0.32 V off, where 0.25 was allowed and predicting no change gives 0.44. That supports a large change's direction, and not its size. The other quantities are unchecked. Measured with Al alone, in other stacks: +40 mV for each 10¹⁴/cm² (Suarez-Segovia et al., IEEE Electron Device Letters), and +0.12 V for 0.56 nm of its oxide (Zheng et al., IEEE Transactions on Electron Devices, 2022). No measured shift was compared for Ga.", "limits": "There is no silicon channel, gate metal or fixed charge, and the layer was put at the interface by hand. The potentials have no explicit long-range electrostatics. PET-MAD's energies favour large dipoles more than r²SCAN's do, so it probably exaggerates differences between layers. The slab's free faces can set its gap. The melt's height is fixed by an assumed volume for each oxide, which the added thickness mostly repeats.", "note": "This is one small glass. Its step scatters from glass to glass by 0.6 to 1.2 V, depending on the layer, so only the mean of many is a prediction. A state's shares are as the DFT code divides it among the atoms, and another division would give other shares.", "zero_of_the_shifts": "The blank only adds HfO₂ to HfO₂, which should shift nothing, yet its vacuum step lies 0.26 ± 0.05 V from that of the stack with no layer, for an unknown cause. So the zero of these shifts is unsure by about that much, and those from the blank were mostly more negative than the measured ones.", "threshold_shift_of_all_cells_V": {"mean": 0.098, "standard_error": 0.073, "cells": 128, "mean_from_the_stack_with_no_layer": 0.363}, "r2SCAN": {"vacuum_step_hafnia_less_silica_eV": -1.232, "slab_gap_eV": 4.198, "highest_filled_state_shares": {"O": 0.95, "Si": 0.0, "Hf": 0.03, "Ga": 0.01, "Al": 0.01}, "lowest_empty_state_shares": {"O": 0.53, "Si": 0.01, "Hf": 0.3, "Ga": 0.15, "Al": 0.01}, "threshold_shift_V": -0.058, "largest_force_left_eV_per_angstrom": 0.096, "dopants": {"Al": {"effective_coordination_number": 4.84, "oxygen_bond_angstrom": 1.836, "share_of_its_oxygens_on_Si": 0.11, "share_of_its_oxygens_on_Hf": 0.89}, "Ga": {"effective_coordination_number": 4.29, "oxygen_bond_angstrom": 1.892, "share_of_its_oxygens_on_Si": 0.18, "share_of_its_oxygens_on_Hf": 0.82}}, "Si_O_Si_bridges": 44, "oxygens_on_one_Si": 8, "O_O_bonds": 0}, "structure_from_the_learned_potentials": {"cell_angstrom": [10.5, 10.5, 28.0], "elements": "O O O Si O Si Si Si Si O O O Si O O Si O O Si O Si O O Si O Si O Si O Si O O O O O Si O O Si O Si O O O O O O Si O O O O O O O Si O Si Si Si Si O Si O O O O O Si O O O O Hf O Hf Hf O O O O O O O O O Hf Hf O O O Hf O Hf O O O O Hf O Hf O O O Hf O Hf Hf O O O O Hf Hf Hf O Hf Hf O Hf O O O Hf Hf Hf O O O Hf O Hf O O O O O O O O Hf O O O Ga O O Ga O Al O O Ga O Al Ga O O O Ga Ga O O O", "tags": "10100111100101111100001100001000111111010101001000010001111010110101010022122122122221112121112222212211211121221221111211112212122111212111122211111111111111111111", "positions_angstrom": [[2.886, 5.103, 9.974], [8.64, 5.703, 7.315], [1.717, 9.647, 8.888], [5.654, 4.928, 6.505], [6.681, 10.021, 8.615], [6.233, 1.087, 8.898], [1.572, 2.764, 13.557], [3.697, 6.296, 10.703], [1.58, 4.766, 9.053], [6.353, 4.644, 7.952], [8.553, 8.902, 7.197], [2.247, 1.832, 12.406], [1.719, 0.686, 8.296], [8.568, 9.937, 12.32], [9.873, 5.661, 11.66], [9.759, 9.655, 11.234], [5.074, 0.971, 10.026], [0.485, 0.162, 11.51], [2.967, 1.622, 5.727], [2.766, 3.223, 5.416], [8.082, 9.222, 8.694], [2.188, 3.916, 7.785], [7.507, 7.878, 9.496], [1.936, 0.808, 11.211], [8.873, 7.211, 5.168], [7.969, 4.474, 8.162], [9.904, 9.843, 5.156], [2.728, 4.519, 6.37], [0.566, 3.72, 12.746], [0.227, 0.651, 5.697], [0.451, 7.987, 6.537], [4.494, 1.259, 5.234], [8.964, 3.048, 11.531], [9.204, 9.839, 9.695], [8.175, 4.513, 9.726], [2.817, 8.485, 9.028], [1.818, 1.496, 9.71], [9.736, 7.212, 13.734], [8.563, 2.838, 5.774], [3.184, 10.25, 11.289], [8.208, 5.837, 5.744], [7.305, 2.047, 9.665], [2.876, 1.287, 7.321], [5.656, 9.043, 11.173], [8.455, 3.114, 7.388], [5.592, 3.574, 5.64], [4.122, 5.899, 12.251], [9.53, 8.482, 5.983], [0.432, 0.506, 7.312], [6.58, 5.996, 5.697], [1.726, 0.815, 5.035], [2.736, 7.594, 10.399], [4.114, 5.325, 6.631], [0.811, 6.047, 8.324], [7.326, 1.817, 5.359], [0.165, 6.882, 12.372], [6.91, 6.856, 11.886], [4.552, 10.007, 10.458], [6.322, 7.65, 10.58], [1.43, 6.865, 7.072], [7.599, 3.297, 10.68], [1.761, 5.754, 5.92], [10.228, 4.085, 11.44], [0.522, 3.995, 10.009], [8.563, 4.352, 5.088], [7.34, 5.459, 13.908], [5.712, 1.647, 7.472], [4.23, 9.241, 9.059], [5.797, 2.002, 5.901], [10.377, 8.16, 11.422], [2.737, 7.598, 7.702], [9.898, 2.016, 5.393], [8.225, 3.044, 21.152], [9.698, 10.042, 22.536], [6.043, 0.01, 14.825], [9.7, 3.043, 22.536], [1.861, 8.292, 21.433], [6.973, 8.047, 19.317], [0.494, 4.791, 22.904], [2.974, 6.542, 21.149], [8.208, 1.314, 15.529], [5.695, 6.544, 20.955], [8.553, 1.294, 22.965], [3.302, 4.793, 22.963], [8.223, 6.546, 21.153], [1.58, 4.672, 19.291], [5.405, 3.281, 18.782], [5.482, 8.678, 15.888], [0.494, 8.293, 22.907], [4.515, 7.41, 14.708], [5.694, 10.043, 20.956], [8.236, 8.565, 17.828], [5.073, 4.623, 14.332], [6.156, 1.257, 16.529], [0.448, 3.042, 20.948], [5.742, 1.292, 22.912], [2.976, 3.043, 21.148], [8.554, 8.295, 22.965], [4.448, 3.042, 22.539], [1.756, 6.45, 17.65], [7.111, 1.294, 21.44], [3.301, 1.294, 22.962], [9.667, 7.408, 16.869], [1.797, 8.583, 19.072], [7.113, 4.794, 21.439], [9.676, 8.29, 19.257], [5.667, 6.563, 18.82], [0.437, 10.053, 18.912], [0.445, 10.042, 20.95], [3.321, 5.148, 16.094], [0.446, 6.543, 20.95], [8.554, 4.795, 22.964], [0.109, 6.464, 18.81], [7.109, 8.294, 21.442], [1.863, 4.791, 21.433], [1.522, 1.235, 19.394], [3.114, 6.098, 14.248], [2.593, 8.348, 17.176], [1.473, 0.057, 17.062], [4.445, 10.042, 22.54], [7.199, 2.323, 18.255], [2.668, 3.782, 14.17], [5.571, 3.639, 16.674], [6.654, 5.168, 15.782], [1.862, 1.293, 21.433], [9.699, 6.543, 22.536], [6.752, 4.84, 19.227], [5.743, 4.792, 22.909], [4.245, 4.985, 18.72], [4.446, 6.541, 22.539], [5.697, 3.042, 20.955], [7.967, 10.222, 14.21], [4.381, 7.639, 17.65], [10.119, 2.467, 17.686], [3.301, 8.293, 22.961], [9.439, 4.965, 18.762], [0.493, 1.294, 22.904], [3.888, 9.814, 16.475], [4.216, 1.839, 15.604], [9.364, 10.302, 17.701], [10.182, 1.06, 16.132], [2.973, 10.043, 21.149], [8.222, 10.044, 21.152], [5.741, 8.293, 22.914], [1.029, 2.934, 18.828], [4.755, 1.444, 18.118], [7.34, 8.354, 14.631], [3.158, 1.176, 17.019], [8.223, 4.277, 16.302], [2.708, 4.905, 17.773], [6.742, 9.839, 17.163], [6.691, 6.91, 16.92], [7.898, 7.103, 13.419], [1.79, 7.743, 15.37], [4.024, 3.595, 15.405], [5.872, 5.101, 12.67], [0.799, 1.917, 14.72], [2.49, 3.013, 17.536], [5.151, 6.652, 10.028], [8.582, 3.579, 17.937], [10.467, 7.992, 15.313], [1.625, 6.562, 12.912], [6.349, 3.759, 11.554], [9.801, 9.747, 15.064]]}, "structure_after_r2SCAN": {"cell_angstrom": [10.5, 10.5, 28.0], "elements": "O O O Si O Si Si Si Si O O O Si O O Si O O Si O Si O O Si O Si O Si O Si O O O O O Si O O Si O Si O O O O O O Si O O O O O O O Si O Si Si Si Si O Si O O O O O Si O O O O Hf O Hf Hf O O O O O O O O O Hf Hf O O O Hf O Hf O O O O Hf O Hf O O O Hf O Hf Hf O O O O Hf Hf Hf O Hf Hf O Hf O O O Hf Hf Hf O O O Hf O Hf O O O O O O O O Hf O O O Ga O O Ga O Al O O Ga O Al Ga O O O Ga Ga O O O", "tags": "10100111100101111100001100001000111111010101001000010001111010110101010022122122122221112121112222212211211121221221111211112212122111212111122211111111111111111111", "positions_angstrom": [[2.883, 5.111, 9.941], [8.64, 5.703, 7.315], [1.715, 9.652, 8.888], [5.654, 4.928, 6.505], [6.681, 10.021, 8.615], [6.241, 1.084, 8.89], [1.615, 2.818, 13.471], [3.721, 6.302, 10.625], [1.576, 4.763, 9.037], [6.353, 4.644, 7.952], [8.553, 8.902, 7.197], [2.284, 1.883, 12.33], [1.719, 0.686, 8.296], [8.591, 9.854, 12.189], [9.875, 5.672, 11.552], [9.817, 9.644, 11.137], [5.096, 0.983, 10.031], [0.503, 0.173, 11.496], [2.967, 1.622, 5.727], [2.766, 3.223, 5.416], [8.082, 9.222, 8.694], [2.188, 3.916, 7.785], [7.531, 7.884, 9.495], [1.952, 0.819, 11.184], [8.873, 7.211, 5.168], [7.969, 4.474, 8.162], [9.904, 9.843, 5.156], [2.728, 4.519, 6.37], [0.564, 3.758, 12.703], [0.227, 0.651, 5.697], [0.451, 7.987, 6.537], [4.494, 1.259, 5.234], [8.979, 3.033, 11.498], [9.244, 9.864, 9.621], [8.184, 4.507, 9.72], [2.83, 8.506, 9.008], [1.822, 1.507, 9.693], [9.807, 7.23, 13.583], [8.563, 2.838, 5.774], [3.188, 10.253, 11.27], [8.208, 5.837, 5.744], [7.349, 2.012, 9.633], [2.876, 1.287, 7.321], [5.637, 9.027, 11.139], [8.455, 3.114, 7.388], [5.592, 3.574, 5.64], [4.182, 5.887, 12.144], [9.53, 8.482, 5.983], [0.432, 0.506, 7.312], [6.58, 5.996, 5.697], [1.726, 0.815, 5.035], [2.776, 7.614, 10.373], [4.114, 5.325, 6.631], [0.811, 6.047, 8.324], [7.326, 1.817, 5.359], [0.22, 6.881, 12.224], [6.883, 6.833, 11.825], [4.554, 10.022, 10.436], [6.31, 7.649, 10.529], [1.43, 6.865, 7.072], [7.619, 3.264, 10.641], [1.761, 5.754, 5.92], [10.225, 4.086, 11.391], [0.526, 3.965, 9.972], [8.563, 4.352, 5.088], [7.471, 5.399, 13.755], [5.712, 1.647, 7.472], [4.228, 9.288, 9.019], [5.797, 2.002, 5.901], [10.462, 8.157, 11.266], [2.737, 7.598, 7.702], [9.898, 2.016, 5.393], [8.337, 3.04, 20.913], [9.811, 10.039, 22.298], [6.084, -0.02, 14.633], [9.813, 3.039, 22.298], [1.974, 8.289, 21.195], [7.064, 8.044, 19.088], [0.607, 4.787, 22.666], [3.087, 6.539, 20.91], [8.248, 1.306, 15.34], [5.808, 6.541, 20.716], [8.666, 1.29, 22.726], [3.415, 4.789, 22.724], [8.335, 6.542, 20.914], [1.668, 4.668, 19.06], [5.458, 3.256, 18.582], [5.55, 8.66, 15.695], [0.606, 8.29, 22.669], [4.593, 7.413, 14.504], [5.807, 10.039, 20.717], [8.331, 8.567, 17.621], [5.171, 4.595, 14.18], [6.21, 1.24, 16.336], [0.56, 3.038, 20.71], [5.855, 1.288, 22.673], [3.089, 3.039, 20.91], [8.666, 8.291, 22.727], [4.561, 3.038, 22.3], [1.848, 6.455, 17.441], [7.224, 1.29, 21.202], [3.414, 1.29, 22.723], [9.767, 7.404, 16.663], [1.892, 8.579, 18.861], [7.226, 4.79, 21.2], [9.769, 8.289, 19.045], [5.771, 6.548, 18.597], [0.528, 10.048, 18.69], [0.558, 10.038, 20.711], [3.455, 5.189, 15.935], [0.558, 6.54, 20.711], [8.667, 4.792, 22.726], [0.195, 6.466, 18.586], [7.222, 8.29, 21.203], [1.976, 4.787, 21.195], [1.642, 1.231, 19.156], [3.172, 6.11, 14.094], [2.687, 8.341, 16.982], [1.527, 0.043, 16.845], [4.558, 10.038, 22.301], [7.255, 2.287, 18.074], [2.726, 3.833, 14.047], [5.633, 3.607, 16.49], [6.759, 5.108, 15.614], [1.975, 1.289, 21.194], [9.811, 6.54, 22.298], [6.853, 4.809, 18.978], [5.855, 4.788, 22.67], [4.331, 4.983, 18.546], [4.558, 6.538, 22.3], [5.81, 3.038, 20.716], [8.003, 10.195, 14.062], [4.478, 7.653, 17.462], [10.178, 2.454, 17.531], [3.413, 8.289, 22.722], [9.518, 4.977, 18.567], [0.606, 1.29, 22.666], [3.96, 9.816, 16.279], [4.281, 1.835, 15.386], [9.422, 10.317, 17.531], [10.2, 1.078, 15.969], [3.086, 10.039, 20.911], [8.335, 10.04, 20.914], [5.854, 8.289, 22.676], [1.133, 2.929, 18.599], [4.808, 1.422, 17.914], [7.428, 8.32, 14.513], [3.221, 1.154, 16.788], [8.315, 4.208, 16.129], [2.807, 4.922, 17.581], [6.831, 9.823, 16.943], [6.776, 6.852, 16.719], [7.973, 7.066, 13.3], [1.878, 7.751, 15.167], [4.099, 3.6, 15.256], [5.941, 5.099, 12.553], [0.869, 1.962, 14.63], [2.587, 3.03, 17.296], [5.159, 6.666, 9.918], [8.63, 3.573, 17.802], [10.563, 8.026, 15.127], [1.676, 6.53, 12.74], [6.345, 3.703, 11.484], [9.863, 9.758, 14.895]]}, "run_times": ["melt and quench of 2 cells with the learned potential PET-MAD, 64 runs (164 atoms): 2,758 to 4,999 s each on 4 vCPUs (AMD EPYC, Intel Xeon).", "r²SCAN relaxation, 128 runs (164 atoms): 114 to 558 s each on 16 vCPUs (AMD EPYC, Intel Xeon).", "HSE06 single point, 4 runs (164 atoms): 427 to 525 s each on 16 vCPUs (AMD EPYC)."]}